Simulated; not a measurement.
{"material": "amorphous SiO₂/largely crystalline HfO₂ with an oxide layer of 50% Ba and 50% Y", "family": "dipole layers between amorphous silica and largely crystalline hafnia", "design": {"dopant": "Y", "codopant": "Ba", "share": 50}, "added_cations_1e14_per_cm2": {"Ba": 3.63, "Y": 3.63}, "method": "Learned potentials made this structure. NEP89 quenched the two films, and PET-MAD relaxed them, and then, with every mass set to 25 u, melted the middle of the stack at 5000 K, held it at 3200 K for 4.5 ps, cooled it to 1400 K in 9 ps and then to 100 K, and relaxed it. r²SCAN at 500 eV (PAW, Γ point, dipole correction) then relaxed it for up to 12 steps, towards 0.12 eV/Å. Atoms tagged 0 stayed where the potentials put them, and those tagged 2 moved as one body. The undoped stacks' and crystalline oxides' values were calculated beforehand in the DFT code, with the same PAW files. A threshold shift is the vacuum step of a blank, which is the same stack with a layer of HfO₂, less this stack's.", "check_against_measurements": "This method missed its check: for six elements, differences between mean shifts were 0.32 V off, where 0.25 was allowed and predicting no change gives 0.44. That supports a large change's direction, and not its size. The other quantities are unchecked. No measured shift was compared for Ba. Measured with Y alone, in other stacks: −0.14 V for 0.1 nm of its oxide, and −0.22 V for 0.7 nm (Zheng et al., IEEE Transactions on Electron Devices, 2022).", "limits": "There is no silicon channel, gate metal or fixed charge, and the layer was put at the interface by hand. The potentials have no explicit long-range electrostatics. PET-MAD's energies favour large dipoles more than r²SCAN's do, so it probably exaggerates differences between layers. The slab's free faces can set its gap. The melt's height is fixed by an assumed volume for each oxide, which the added thickness mostly repeats.", "note": "This is one small glass. Its step scatters from glass to glass by 0.6 to 1.2 V, depending on the layer, so only the mean of many is a prediction. A state's shares are as the DFT code divides it among the atoms, and another division would give other shares.", "zero_of_the_shifts": "The blank only adds HfO₂ to HfO₂, which should shift nothing, yet its vacuum step lies 0.26 ± 0.05 V from that of the stack with no layer, for an unknown cause. So the zero of these shifts is unsure by about that much, and those from the blank were mostly more negative than the measured ones.", "threshold_shift_of_all_cells_V": {"mean": -1.091, "standard_error": 0.063, "cells": 128, "mean_from_the_stack_with_no_layer": -0.827}, "r2SCAN": {"vacuum_step_hafnia_less_silica_eV": 0.13, "slab_gap_eV": 4.052, "highest_filled_state_shares": {"O": 0.95, "Si": 0.0, "Hf": 0.05, "Y": 0.0, "Ba": 0.0}, "lowest_empty_state_shares": {"O": 0.72, "Si": 0.21, "Hf": 0.01, "Y": 0.01, "Ba": 0.05}, "threshold_shift_V": -1.96, "largest_force_left_eV_per_angstrom": 0.268, "dopants": {"Ba": {"effective_coordination_number": 5.24, "oxygen_bond_angstrom": 2.668, "share_of_its_oxygens_on_Si": 0.62, "share_of_its_oxygens_on_Hf": 0.43}, "Y": {"effective_coordination_number": 5.28, "oxygen_bond_angstrom": 2.247, "share_of_its_oxygens_on_Si": 0.65, "share_of_its_oxygens_on_Hf": 0.45}}, "Si_O_Si_bridges": 41, "oxygens_on_one_Si": 15, "O_O_bonds": 0}, "structure_from_the_learned_potentials": {"cell_angstrom": [10.5, 10.5, 29.0], "elements": "O O Si O O Si O O O O Si Si O Si O O Si Si Si O Si O O O Si Si O O O O Si Si O O O O Si O O O O O Si O Si Si O Si O O O O Si O O O O O O O O Si O Si Si Si O O Si O O O O O Hf O O O O O O Hf Hf Hf Hf O Hf Hf O O O O O O O Hf O Hf O O O O O O Hf O Hf Hf O O Hf O Hf O O O O O Hf Hf Hf O O Hf O O O Hf O O O Hf Hf O O Hf O O O O Hf Hf O O Y Y O Ba O Y O Ba O O O O O O Ba Ba Y O", "tags": "100111001101111001110010100101000110100000010100001100010110011111110101211221212111122111112222212112211222112221221111111122221112212212112222111111111111111111", "positions_angstrom": [[10.211, 6.392, 11.434], [4.109, 6.675, 7.212], [1.584, 4.051, 7.736], [8.892, 9.942, 12.163], [6.218, 4.94, 12.08], [1.648, 2.788, 10.399], [2.352, 7.379, 5.459], [8.678, 5.124, 7.353], [2.206, 1.58, 9.469], [8.748, 3.672, 9.442], [1.629, 8.667, 6.18], [0.978, 7.551, 11.477], [0.18, 0.79, 13.728], [1.879, 8.564, 9.4], [6.491, 10.495, 11.832], [1.655, 8.47, 7.806], [7.398, 9.168, 8.269], [3.704, 10.308, 14.365], [7.894, 10.412, 10.998], [4.047, 0.202, 12.701], [3.836, 0.393, 6.037], [2.869, 3.189, 7.268], [9.503, 9.262, 14.549], [0.127, 3.354, 7.571], [2.334, 4.781, 16.458], [7.943, 5.652, 5.989], [7.91, 9.407, 5.169], [0.479, 8.67, 10.226], [6.96, 10.434, 7.348], [2.334, 7.295, 10.393], [5.672, 6.67, 7.632], [6.789, 10.482, 5.728], [5.194, 10.15, 5.487], [3.054, 9.653, 9.604], [2.992, 8.874, 14.576], [5.534, 3.272, 6.394], [10.177, 9.854, 13.2], [0.074, 8.82, 5.692], [6.182, 8.06, 8.328], [6.534, 6.389, 6.301], [7.602, 4.289, 5.116], [2.514, 9.981, 5.786], [3.943, 3.288, 6.038], [4.688, 1.111, 10.241], [9.007, 8.393, 5.894], [5.126, 0.99, 11.818], [3.984, 0.674, 7.643], [2.973, 6.073, 6.206], [8.116, 2.613, 7.019], [3.692, 1.853, 5.284], [0.104, 2.454, 10.794], [1.754, 4.127, 9.394], [9.042, 3.619, 7.867], [3.614, 4.779, 5.384], [7.008, 1.477, 5.083], [0.827, 4.484, 17.043], [8.846, 6.849, 5.342], [0.17, 4.127, 13.286], [0.747, 8.747, 12.687], [8.65, 8.45, 7.493], [5.913, 5.393, 8.6], [3.504, 0.648, 9.204], [8.324, 1.267, 10.284], [0.202, 5.678, 12.92], [6.832, 3.615, 12.778], [9.022, 2.663, 10.699], [1.676, 6.445, 12.696], [8.239, 3.318, 11.905], [7.038, 2.917, 5.853], [7.774, 9.322, 9.822], [1.665, 5.462, 6.958], [5.72, 2.381, 12.41], [0.517, 6.062, 23.91], [6.966, 0.369, 18.0], [2.953, 4.258, 19.662], [8.158, 7.803, 21.902], [5.437, 0.808, 22.097], [9.716, 0.805, 18.109], [8.202, 2.551, 23.856], [2.488, 3.044, 11.73], [0.512, 2.562, 23.915], [5.531, 9.574, 18.586], [2.971, 7.934, 19.696], [10.401, 5.961, 18.452], [7.701, 7.593, 19.85], [0.51, 9.564, 23.917], [6.91, 4.302, 23.483], [8.021, 7.333, 16.544], [9.411, 9.693, 20.255], [1.772, 9.813, 19.61], [6.844, 9.469, 20.125], [9.126, 7.818, 18.409], [8.158, 4.3, 21.898], [8.202, 9.548, 23.862], [5.437, 4.308, 22.093], [1.66, 7.813, 23.488], [0.187, 0.81, 22.099], [3.097, 0.888, 19.696], [2.907, 7.819, 21.901], [4.021, 2.639, 20.292], [9.031, 4.289, 18.137], [8.157, 0.799, 21.903], [5.437, 7.811, 22.095], [6.909, 2.54, 19.574], [9.829, 0.565, 15.907], [0.185, 7.812, 22.101], [4.322, 2.558, 22.382], [6.908, 7.803, 23.486], [9.298, 6.044, 20.242], [3.413, 4.572, 17.691], [1.658, 0.812, 23.491], [8.207, 6.047, 23.856], [9.573, 2.557, 22.385], [7.387, 5.566, 16.305], [5.761, 2.556, 23.91], [2.953, 9.564, 23.861], [4.005, 8.218, 18.079], [4.21, 9.559, 20.291], [7.857, 4.226, 19.834], [0.112, 9.326, 18.674], [0.063, 2.815, 18.317], [4.276, 0.635, 18.164], [2.282, 6.341, 16.002], [8.025, 0.801, 19.645], [2.908, 4.31, 21.897], [2.958, 6.063, 23.852], [2.955, 2.566, 23.859], [9.575, 6.056, 22.384], [1.864, 2.201, 18.835], [9.931, 6.543, 16.51], [3.71, 6.074, 20.196], [9.571, 9.559, 22.388], [6.906, 0.803, 23.488], [10.331, 2.466, 16.097], [5.764, 6.056, 23.907], [4.325, 6.059, 22.379], [1.189, 7.458, 18.87], [0.187, 4.307, 22.099], [6.735, 5.864, 19.789], [7.01, 8.038, 15.019], [1.662, 4.31, 23.486], [4.32, 9.56, 22.386], [5.76, 9.556, 23.914], [2.908, 0.817, 21.904], [1.684, 2.562, 13.897], [0.983, 7.816, 15.142], [0.426, 9.458, 16.677], [4.729, 7.044, 15.938], [5.202, 10.33, 15.019], [7.14, 9.904, 14.188], [2.758, 3.893, 15.192], [3.898, 5.188, 11.03], [2.87, 1.071, 14.865], [1.006, 4.55, 19.495], [7.296, 3.628, 14.295], [7.973, 0.825, 15.484], [6.648, 7.934, 17.935], [9.864, 6.373, 14.085], [5.615, 2.139, 16.549], [7.752, 6.064, 10.315], [9.171, 4.532, 15.467], [9.454, 2.533, 20.142]]}, "structure_after_r2SCAN": {"cell_angstrom": [10.5, 10.5, 29.0], "elements": "O O Si O O Si O O O O Si Si O Si O O Si Si Si O Si O O O Si Si O O O O Si Si O O O O Si O O O O O Si O Si Si O Si O O O O Si O O O O O O O O Si O Si Si Si O O Si O O O O O Hf O O O O O O Hf Hf Hf Hf O Hf Hf O O O O O O O Hf O Hf O O O O O O Hf O Hf Hf O O Hf O Hf O O O O O Hf Hf Hf O O Hf O O O Hf O O O Hf Hf O O Hf O O O O Hf Hf O O Y Y O Ba O Y O Ba O O O O O O Ba Ba Y O", "tags": "100111001101111001110010100101000110100000010100001100010110011111110101211221212111122111112222212112211222112221221111111122221112212212112222111111111111111111", "positions_angstrom": [[10.204, 6.481, 11.319], [4.109, 6.675, 7.212], [1.584, 4.051, 7.736], [8.913, 9.927, 12.093], [6.253, 5.117, 12.17], [1.701, 2.874, 10.389], [2.352, 7.379, 5.459], [8.678, 5.124, 7.353], [2.214, 1.614, 9.495], [8.77, 3.716, 9.44], [1.629, 8.667, 6.18], [0.93, 7.646, 11.414], [0.251, 0.823, 13.518], [1.902, 8.59, 9.396], [6.572, 10.708, 11.748], [1.655, 8.47, 7.806], [7.398, 9.168, 8.269], [3.919, 10.559, 14.208], [7.96, 10.49, 10.932], [4.091, 0.429, 12.547], [3.836, 0.393, 6.037], [2.869, 3.189, 7.268], [9.596, 9.273, 14.465], [0.127, 3.354, 7.571], [2.905, 4.841, 15.896], [7.943, 5.652, 5.989], [7.91, 9.407, 5.169], [0.461, 8.727, 10.135], [6.96, 10.434, 7.348], [2.324, 7.36, 10.474], [5.672, 6.67, 7.632], [6.789, 10.482, 5.728], [5.194, 10.15, 5.487], [3.072, 9.687, 9.599], [3.547, 8.997, 14.301], [5.534, 3.272, 6.394], [10.219, 9.884, 13.092], [0.074, 8.82, 5.692], [6.182, 8.06, 8.328], [6.534, 6.389, 6.301], [7.602, 4.289, 5.116], [2.514, 9.981, 5.786], [3.943, 3.288, 6.038], [4.754, 1.198, 10.118], [9.007, 8.393, 5.894], [5.192, 1.179, 11.685], [3.984, 0.674, 7.643], [2.973, 6.073, 6.206], [8.116, 2.613, 7.019], [3.692, 1.853, 5.284], [0.161, 2.576, 10.853], [1.739, 4.172, 9.374], [9.042, 3.619, 7.867], [3.614, 4.779, 5.384], [7.008, 1.477, 5.083], [1.433, 4.521, 16.493], [8.846, 6.849, 5.342], [0.188, 4.319, 13.294], [0.866, 8.903, 12.555], [8.65, 8.45, 7.493], [5.913, 5.393, 8.6], [3.508, 0.691, 9.195], [8.497, 1.301, 10.224], [-0.043, 5.846, 12.875], [6.848, 3.734, 12.731], [9.084, 2.732, 10.695], [1.439, 6.635, 12.854], [8.24, 3.358, 11.882], [7.038, 2.917, 5.853], [7.758, 9.364, 9.811], [1.665, 5.462, 6.958], [5.716, 2.587, 12.272], [1.076, 6.214, 23.356], [7.526, 0.573, 17.507], [3.483, 4.375, 19.139], [8.716, 7.955, 21.348], [5.995, 0.96, 21.543], [10.224, 0.937, 17.741], [8.76, 2.703, 23.302], [2.537, 3.114, 11.719], [1.07, 2.714, 23.361], [6.097, 9.721, 18.045], [3.522, 8.077, 19.177], [10.967, 6.095, 17.816], [8.337, 7.824, 19.236], [1.068, 9.716, 23.363], [7.468, 4.454, 22.929], [8.671, 7.529, 15.761], [9.905, 9.709, 19.699], [2.316, 9.918, 19.116], [7.378, 9.643, 19.6], [9.743, 7.912, 17.725], [8.716, 4.452, 21.344], [8.76, 9.7, 23.308], [5.995, 4.46, 21.539], [2.218, 7.965, 22.934], [0.745, 0.962, 21.545], [3.635, 1.005, 19.192], [3.466, 7.971, 21.347], [4.592, 2.776, 19.726], [9.599, 4.426, 17.582], [8.716, 0.951, 21.349], [5.995, 7.963, 21.541], [7.481, 2.771, 19.002], [10.048, 0.688, 15.65], [0.743, 7.964, 21.547], [4.88, 2.71, 21.828], [7.466, 7.955, 22.932], [9.88, 6.218, 19.645], [4.003, 4.547, 17.108], [2.216, 0.964, 22.937], [8.765, 6.199, 23.302], [10.131, 2.709, 21.831], [7.905, 5.809, 16.072], [6.319, 2.708, 23.356], [3.511, 9.716, 23.307], [4.605, 8.336, 17.6], [4.762, 9.7, 19.756], [8.416, 4.47, 19.298], [0.676, 9.417, 18.168], [0.618, 2.956, 17.859], [4.791, 0.74, 17.667], [2.971, 6.405, 15.498], [8.549, 0.984, 19.157], [3.466, 4.462, 21.343], [3.516, 6.215, 23.298], [3.514, 2.718, 23.305], [10.133, 6.208, 21.83], [2.4, 2.334, 18.364], [10.606, 6.625, 15.822], [4.249, 6.191, 19.606], [10.129, 9.711, 21.834], [7.465, 0.955, 22.934], [10.724, 2.546, 15.706], [6.322, 6.208, 23.353], [4.883, 6.211, 21.825], [1.793, 7.582, 18.215], [0.745, 4.459, 21.545], [7.311, 6.108, 19.219], [7.14, 8.156, 14.589], [2.221, 4.462, 22.932], [4.879, 9.712, 21.832], [6.318, 9.708, 23.36], [3.466, 0.969, 21.35], [1.705, 2.61, 13.823], [1.718, 8.023, 14.882], [0.94, 9.679, 16.202], [5.491, 6.751, 15.916], [5.397, 10.851, 14.8], [7.205, 10.118, 14.013], [3.25, 4.04, 14.524], [3.73, 5.332, 12.063], [2.84, 1.09, 14.742], [1.552, 4.712, 18.933], [7.278, 3.701, 14.258], [8.277, 1.114, 15.034], [7.348, 8.243, 17.307], [9.22, 6.34, 13.747], [6.076, 2.465, 16.398], [7.624, 6.126, 10.31], [9.287, 4.455, 15.158], [10.002, 2.718, 19.637]]}, "run_times": ["melt and quench of 2 cells with the learned potential PET-MAD, 64 runs (162 atoms): 2,029 to 4,530 s each on 4 vCPUs (AMD EPYC, Intel Xeon).", "r²SCAN relaxation, 128 runs (162 atoms): 105 to 1,453 s each on 16 vCPUs (AMD EPYC, Intel Xeon).", "HSE06 single point, 4 runs (162 atoms): 361 to 460 s each on 16 vCPUs (AMD EPYC)."]}